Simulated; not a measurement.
{"formula": "BaGa2Si2O8", "space_group": "C2/c", "property": "point defect", "of": {"defect": "Si on Ga's site", "site": ["Ga", "8f", 0.0762, 0.1239, 0.534]}, "method": {"name": "DD-RSH-CAM supercell at one k-point, with the atoms held where r²SCAN left them after a search in PBEsol, and corrected for its size", "program": "VASP 6.6.1, with our DFT code for the band gap and the permittivities, and pydefect 0.10.1 for the correction"}, "notes": ["Only the nearest neighbours are listed, so longer bonds may be left out.", "In our tests on nine oxides of Zn, Cd or main-group metals, DD-RSH-CAM's gap was always wider than the measured one, by 0.7 eV on average. So this gap may be too wide, and levels may lie nearer one edge or both than is given.", "The remaining notes are on the crystal's structure and ground state.", "A real form can lie above another if it is made at high pressure or temperature. DFT can also misrank two forms, as r²SCAN puts rutile above anatase, and hcp Co above bcc.", "The gap in r²SCAN is typically 20 to 30% too narrow, by our tests."], "caution": "Some of these results are doubtful; see the notes after them.", "values": {"host_band_gap_eV": 8.6, "stable_charges": null, "transition_levels": [{"charges": "+1/-1", "above_valence_band_eV": null, "below_conduction_band_eV": null}]}, "structure": {"cell": {"a": 13.497, "b": 13.243, "c": 8.75, "beta": 100.86}, "sites": [["Ba", "8f", 0.1861, 0.2499, 0.2157], ["Ga", "8f", 0.0762, 0.1239, 0.534], ["Ga", "8f", 0.1301, 0.434, 0.886], ["Si", "8f", 0.0766, 0.3621, 0.5204], ["Si", "8f", 0.1444, 0.0706, 0.9046], ["O", "8f", 0.0447, 0.3676, 0.9917], ["O", "8f", 0.0604, 0.1172, 0.9967], ["O", "8f", 0.1072, 0.2496, 0.4689], ["O", "8f", 0.1159, 0.4308, 0.3894], ["O", "8f", 0.1353, 0.051, 0.3984], ["O", "8f", 0.1376, 0.3838, 0.6951], ["O", "8f", 0.1425, 0.1187, 0.7341], ["O", "8f", 0.2499, 0.1159, 0.0043]], "relaxed_in": "r²SCAN", "starting_structure": "a measured one from the Crystallography Open Database"}, "ground_state": {"method": "r²SCAN", "program": "our DFT code", "energy_above_hull_meV_per_atom": 10, "magnetic_order": "none"}, "notes_on_the_results": {"notes": ["Charges from +1 to −1 were calculated, in a supercell of 104 atoms whose images lie 12.0 Å apart. There, at one mean-value k-point, away from Γ, VASP relaxed 13 defect structures with PBEsol, and then, with r²SCAN, the best at each charge that the defect held. A relaxation stops, often at its first step in the second functional, once it is predicted to gain under 4 meV more in the first or 8 meV in the second, and that gain is counted. One that runs out of steps may have up to 50 meV left. The size correction (after Kumagai and Oba) uses a static permittivity of 6.3 to 9.7 by axis. Of two sites it is on the one that is lowest at a charge of +1, by 0.00 eV in PBEsol. Its other charges were started only there, and on another site its levels may differ.", "VASP then ran DD-RSH-CAM on two of the defect's structures and on the perfect cell, with the atoms held. Those are the states that were stable in r²SCAN or might become so, and the hybrid hasn't tested any other charge. The valence-band top is the perfect cell's highest level, moved by r²SCAN's step from its k-point to the true top, and the gap of 8.6 eV is DD-RSH-CAM's by our DFT code. DD-RSH-CAM's share of exact exchange falls from 100% at short range to 37% at long range, which is the inverse of the crystal's electronic permittivity, and is half way between at 0.4 Å.", "The study in r²SCAN has these doubts. At a charge of −1, but for the move of the conduction-band bottom to HSE06's, electrons are bound hardly more deeply than in the perfect crystal, if at all, and may lie on the host. So that charge isn't counted. Whether a charge more negative than +1 is stable isn't known, since that turns on an energy that this method can't give. The hybrid ran only on its structures, so a level beside a charge of −1 isn't settled here either.", "As the Fermi level rises through the gap, the defect's charge seems to go from +1 to −1. (+1/−1) isn't settled: at a charge of 0, the search for a trapped electron found only one that has at most a quarter of its orbital on any one atom, and whose depth this method can't give. Such a carrier can still be a small polaron that one atom shares with its neighbours. By r²SCAN or r²SCAN+rVV10, with the self-interaction taken out, most that we examined had over two thirds of their orbital on seven atoms. Whatever that state's energy, the charges +1 and −1 cross 8.35 eV above the valence-band top and 0.25 eV below the conduction-band bottom, so the donor level is at least that deep. The charge of −1 may not be stable at all, since the state at a charge of 0 may lie lower.", "Counting from the valence-band top, the study from r²SCAN's energies, in HSE06's gap of 6.0 eV, has (+1/−1) unsettled at 5.84 eV. Not all of that study's levels are settled.", "At a charge of +1, it has 4 O at 1.62 Å, where Ga had 4 O at 1.82 Å. At a charge of −1, it has 4 O at 1.70 to 1.81 Å, where Ga had 4 O at 1.82 Å, and lies 0.5 Å off the site, and 2 O atoms have moved 0.8 to 1.0 Å off their sites.", "At a charge of −1, DD-RSH-CAM leaves a force of 0.8 eV/Å, net of any in the perfect cell, on an atom, so that state might gain up to some tenths of an eV by relaxing.", "The remaining notes are on the crystal's structure and ground state.", "The crystal lies 10 meV per atom above another structure of this formula, one built by analogy with a form of BaAl₂Si₂O₈, in space group P2_1/c."], "on_the_method": {"known_error": "This sort of defect wasn't checked systematically, but donors' levels deeper than 0.1 eV were 0.4 eV from measured ones on average, and anion vacancies' 0.2 eV."}}, "run_times": {"this_property": ["Our DFT code, r²SCAN DFPT permittivity and Born charges with their ground state (52 atoms, 18 k-points, further k-points of its own for the field's response): 41 s on 16 vCPUs (AMD EPYC).", "Our DFT code, RPA@r²SCAN dielectric matrix at one q-point with its ground state (52 atoms, 1 k-point, 3,204 empty bands, 100 eV screening cutoff): 2.9 min on 16 vCPUs (AMD EPYC).", "Our DFT code, DD-RSH-CAM single point (52 atoms, 8 k-points): 3.6 min on 32 vCPUs (AMD EPYC).", "Our DFT code, r²SCAN single point (52 atoms, 18 k-points): 15 s on 16 vCPUs (AMD EPYC).", "Our DFT code, HSE06 single point (52 atoms, 8 k-points): 4.4 min on 32 vCPUs (AMD EPYC).", "Our DFT code, r²SCAN single point with band energies (52 atoms, 30 k-points, bands at 4 k-points): 23 s on 16 vCPUs (AMD EPYC).", "Our DFT code, r²SCAN DFPT Γ-point phonons, permittivity and Born charges with their ground state (52 atoms, 18 k-points, further k-points of its own for the field's response): 5.2 min on 16 vCPUs (Intel Xeon).", "pydefect, finite-size charge corrections, 21 runs: 2 to 4 s each on 4 vCPUs, summing to 55 s.", "Its runs, timed or not, include those on the perfect crystal, and the semilocal search for the defect's structures."]}}